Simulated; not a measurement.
{"formula": "MoS2", "space_group": "P-6m2", "property": "band gap under pressure", "method": {"name": "r²SCAN+rVV10, from cells of slightly less and more volume with the shape and atoms relaxed, at 0 K", "program": "dft", "known_error": "In our tests of r²SCAN on nine mostly stiff crystals without moments, the gap's dE/d ln V was on average 1.0 eV from the measured one and its dE/dP 7 meV per GPa, though a soft crystal's error per GPa can be many times that."}, "notes": ["Its molecules, chains or layers are only weakly bound to one another, so the modulus, and any slope per GPa, is rough.", "The remaining notes are on the crystal's structure and ground state.", "The gap in r²SCAN+rVV10 is typically 20 to 30% too narrow, by our tests."], "caution": "Some of these results are doubtful; see the notes after them.", "values": {"gap_slope_with_pressure_meV_per_GPa": null, "gap_slope_with_log_volume_eV": null, "least_direct_gap_slope_with_log_volume_eV": -0.63, "hydrostatic_bulk_modulus_GPa": 36.1}, "measured": ["Measured on MoS2 (P63/mmc): bulk modulus 53.4 GPa (powder, energy-dispersive synchrotron XRD in a diamond anvil cell).", "Measured on MoS2 (P63/mmc): bulk modulus 53.4 GPa."], "structure": {"cell": {"a": 3.172, "c": 19.241}, "sites": [["Mo", "1a", 0, 0, 0], ["Mo", "2h", "1/3", "2/3", 0.3232], ["S", "2g", 0, 0, 0.2423], ["S", "2g", 0, 0, 0.404], ["S", "2h", "1/3", "2/3", 0.0809]], "relaxed_in": "r²SCAN+rVV10", "starting_structure": "a calculated one from the Alexandria database"}, "ground_state": {"method": "r²SCAN+rVV10", "program": "dft", "energy_above_hull_meV_per_atom": 8, "band_gap_eV": 1.11, "magnetic_order": "none"}, "notes_on_the_results": {"notes": ["With 2% less and more volume (steps of 0.02 in ln V), and the shape and atoms relaxed, the pressure changes by +0.83 and −0.62 GPa, which is a bulk modulus of 36.1 GPa. Each 1% of volume changes a by 0.10% and c by 0.81%.", "The r²SCAN+rVV10 gap changes by −82 meV when squeezed and by +49 meV when stretched. Those make no single slope, as the bottom of the conduction bands moves to another k-point when stretched. The squeezed side alone gives a dE/d ln V of 4.08 eV and the stretched side 2.46, and neither counts as a result.", "The least direct gap changes by +12 meV when squeezed and by −13 meV when stretched, so its dE/d ln V is −0.63 eV and its dE/dP is 17.4 meV per GPa.", "A small strain leads to a lower energy, so the structure may be unstable, and these results are for it with its symmetry kept.", "A slope of under 1 eV in the volume is within the method's error, so even its sign is unsure.", "The remaining notes are on the crystal's structure and ground state.", "The crystal lies 8 meV per atom above another structure of this formula, a measured one (COD 1531960) in space group P6_3/mmc."]}, "run_times": {"this_property": ["r²SCAN+rVV10 relaxation in a fixed cell, 5 runs (9 atoms, 288 k-points): from 5 s (1 step) to 11 s (4 steps) on 16 vCPUs (AMD EPYC), summing to 38 s.", "r²SCAN+rVV10 single point with band energies, 3 runs (9 atoms, 98 k-points, bands at 33 k-points): 12 to 13 s each on 4 vCPUs (AMD EPYC), summing to 38 s.", "Together these used 13 vCPU-minutes."]}}